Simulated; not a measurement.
{"formula": "TiAu", "space_group": "Pmma", "property": "magnetic ground state among collinear orders", "method": {"name": "r²SCAN", "program": "dft", "known_error": "On metals with no moment on V to Ni or in an f shell in our tests, it told rightly whether a magnet has a net moment or is an antiferromagnet in 4 of 7, gave moments to 7 of 18 that have no magnetic order, and made weak magnets' moments several times too large."}, "notes": ["The moments are spins alone, and a site's is that within a sphere whose radius is about 0.4 of its atom's shortest bond.", "The values with spin–orbit coupling rest on a further run, with no atom moved and the spins started along c. All the others leave it out.", "r²SCAN can give a metal moments that are too large, or that the real one lacks, and can choose the wrong order."], "caution": "Some of these results are doubtful; see the notes after them.", "structure": {"cell": {"a": 4.604, "b": 2.975, "c": 4.924}, "sites": [["Ti", "2e", 0.25, 0, 0.1806], ["Au", "2f", 0.25, 0.5, 0.6762]], "relaxed_in": "r²SCAN", "starting_structure": "a calculated one from the Materials Project"}, "values": {"magnetic_order": "antiferromagnetic", "kind_of_order_is_decided_in_this_method": true, "net_moment_μB_per_formula_unit": 0.0, "site_moments_μB": {"Ti": [0.97, -0.97], "Au": [0.04, -0.04]}, "with_spin_orbit": {"sizes_of_spin_moments_μB": {"Ti": 0.95}}, "without_it_on_the_same_k_points": {"sizes_of_spin_moments_μB": {"Ti": 0.97}}, "list_of_orders": [{"order": "the ground state's order (spins opposed in none of the Ti–Ti pairs at 2.91 Å, none at 2.98 Å, all at 3.90 Å and all at 4.92 Å)", "energy_meV_per_magnetic_atom": -10.5}, {"order": "parallel spins", "energy_meV_per_magnetic_atom": 0}, {"order": "spins opposed in none of the Ti–Ti pairs at 2.91 Å, all at 2.98 Å, all at 3.90 Å and all at 4.92 Å", "energy_meV_per_magnetic_atom": 44}, {"order": "spins opposed in none of the Ti–Ti pairs at 2.91 Å, all at 2.98 Å, none at 3.90 Å and none at 4.92 Å", "energy_meV_per_magnetic_atom": 47}, {"order": "spins opposed in all of the Ti–Ti pairs at 2.91 Å, none at 2.98 Å, none at 3.90 Å and all at 4.92 Å (0.6 μB on Ti)", "energy_meV_per_magnetic_atom": 149}]}, "measured": ["The measured magnetic order is antiferromagnetic, by neutron diffraction, on a polycrystal, at low temperature (Svanidze et al., arXiv:1409.0811, 2014).", "The measured ordered moment of its Ti atoms is 0.15 μB, at 2 K, by neutron diffraction, on a polycrystal (Svanidze et al., Nature Communications, 2015).", "A real order can be non-collinear, or repeat over a longer distance than any of the few arrangements that are calculated.", "An ordered moment that is measured by neutrons includes the orbital part, and in an antiferromagnet is lowered by zero-point fluctuations of the spins, while a calculated one is the spin within a sphere."], "ground_state": {"method": "r²SCAN", "program": "dft", "energy_above_hull_meV_per_atom": 0}, "notes_on_the_results": {"notes": ["By their coarse meshes of k-points, the list's energies can be several meV off.", "Spins are parallel out to 2.98 Å, and opposed in all of the Ti–Ti pairs at 3.90 Å and in none at 4.16 Å. The spins form (001) layers 1.8 to 3.1 Å apart, two up and two down.", "This is the lowest state found from 13 collinear starts. The list's distances and energies, per Ti, are from rougher runs with fewer k-points, on the structure relaxed from parallel spins. With the full k-points, and relaxed only where that promised a gain, this state lies 10.2 meV per Ti below parallel spins. The list leaves out further states, from +70 up."]}}